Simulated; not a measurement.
{"material": "amorphous SiO₂/largely crystalline HfO₂ with an oxide layer of 50% La and 50% W, at 10.9×10¹⁴ cations/cm²", "family": "thinner and thicker dipole layers between amorphous silica and largely crystalline hafnia", "design": {"dopant": "W", "codopant": "La", "share": 50, "cations": 12}, "added_cations_1e14_per_cm2": {"La": 5.44, "W": 5.44}, "method": "Learned potentials made this structure. NEP89 quenched the two films, and PET-MAD relaxed them, and then, with every mass set to 25 u, melted the middle of the stack at 5000 K, held it at 3200 K for 4.5 ps, cooled it to 1400 K in 9 ps and then to 100 K, and relaxed it. r²SCAN at 500 eV (PAW, Γ point, dipole correction) then relaxed it for up to 12 steps, towards 0.12 eV/Å. Atoms tagged 0 stayed where the potentials put them, and those tagged 2 moved as one body. The undoped stacks' and crystalline oxides' values were calculated beforehand in the DFT code, with the same PAW files. A threshold shift is the vacuum step of a blank, which is the same stack with a layer of HfO₂, less this stack's. The blank's layer has as many cations as this one. What HSE06 adds to the blank is taken from a blank with eight. No cell was tested for whether bonds still join the silica to the hafnia.", "check_against_measurements": "At this dose the method failed its check. With La, Al and Y, mean shifts from the blank were 0.37 V off, where predicting no shift gives 0.29, though the three came out in the measured order. From the stack with no layer, which wasn't the check's zero, they were 0.20 V off. The measured values were interpolated or scaled from other doses, and the other elements and quantities are unchecked at this one. Measured with La alone, in other stacks: −55 mV for each 10¹⁴/cm² (Suarez-Segovia et al., IEEE Electron Device Letters), and −0.35 V from a cap of unknown dose (Sato et al., VLSI Symposium 2008). No measured shift was compared for W.", "limits": "There is no silicon channel, gate metal or fixed charge, and the layer was put at the interface by hand. The potentials have no explicit long-range electrostatics. PET-MAD's energies favour large dipoles more than r²SCAN's do, so it probably exaggerates differences between layers. The slab's free faces can set its gap. The melt's height is fixed by an assumed volume for each oxide, which the added thickness mostly repeats.", "note": "This is one small glass. Its step scatters from glass to glass by 0.6 to 1.2 V, depending on the layer, so only the mean of many is a prediction. A state's shares are as the DFT code divides it among the atoms, and another division would give other shares.", "zero_of_the_shifts": "The blank only adds HfO₂ to HfO₂, which should shift nothing, yet its vacuum step lies 0.41 ± 0.05 V from that of the stack with no layer, for an unknown cause. So the zero of these shifts is unsure by about that much, and those from the blank were mostly more negative than the measured ones.", "threshold_shift_of_all_cells_V": {"mean": -0.725, "standard_error": 0.071, "cells": 125, "mean_from_the_stack_with_no_layer": -0.318}, "r2SCAN": {"vacuum_step_hafnia_less_silica_eV": -1.063, "slab_gap_eV": 2.965, "highest_filled_state_shares": {"O": 0.95, "Si": 0.0, "Hf": 0.04, "La": 0.01, "W": 0.0}, "lowest_empty_state_shares": {"O": 0.41, "Si": 0.0, "Hf": 0.02, "La": 0.02, "W": 0.55}, "threshold_shift_V": -0.776, "largest_force_left_eV_per_angstrom": 0.116, "dopants": {"La": {"effective_coordination_number": 5.6, "oxygen_bond_angstrom": 2.443, "share_of_its_oxygens_on_Si": 0.38, "share_of_its_oxygens_on_Hf": 0.31}, "W": {"effective_coordination_number": 4.19, "oxygen_bond_angstrom": 1.806, "share_of_its_oxygens_on_Si": 0.16, "share_of_its_oxygens_on_Hf": 0.36}}, "Si_O_Si_bridges": 42, "oxygens_on_one_Si": 12, "O_O_bonds": 0}, "structure_from_the_learned_potentials": {"cell_angstrom": [10.5, 10.5, 32.0], "elements": "O O O O O Si Si O O O O O O O Si O O Si O O O Si Si Si Si O O Si O O O Si O Si O O O O O O O Si O O O Si O Si O O Si Si O O Si O Si O O Si Si O O O Si O Si O O Si O Si O O O O Hf Hf O Hf Hf O O O O O O O O Hf O O Hf Hf O Hf O Hf Hf O O O Hf O Hf Hf O Hf O Hf O O O O Hf O Hf Hf O Hf O Hf O Hf O O O O O O O O O O O O O O O Hf Hf Hf O O O O O O O O O La W O La La O O O O La O W O La W O O O O W O W O O O O W O O La O O", "tags": "000100001100000111100001011101001111100100100110101111101101001110011110211212212211111222212122211111211222112122121222111211122212112221212112111111111111111111111111111111111111111", "positions_angstrom": [[8.595, 2.858, 5.269], [7.49, 2.323, 7.579], [4.572, 2.184, 7.864], [4.692, 7.456, 12.341], [8.938, 7.068, 8.52], [7.246, 3.088, 6.17], [4.482, 1.883, 6.274], [7.182, 4.684, 6.453], [5.32, 2.784, 19.204], [3.833, 0.509, 9.715], [0.291, 10.341, 7.934], [3.583, 8.041, 5.817], [9.866, 8.601, 6.227], [5.073, 6.066, 6.381], [10.054, 2.414, 5.871], [0.569, 6.865, 13.705], [5.354, 4.374, 11.939], [4.714, 1.791, 9.445], [2.796, 4.503, 12.3], [5.875, 2.416, 5.59], [7.478, 7.368, 6.419], [3.532, 6.531, 6.421], [8.811, 2.454, 8.501], [5.501, 8.282, 11.235], [6.568, 6.095, 6.956], [9.012, 3.765, 9.404], [2.199, 9.457, 10.749], [5.962, 3.379, 13.13], [2.935, 6.519, 7.942], [3.497, 5.288, 9.974], [10.207, 0.818, 5.533], [3.209, 9.513, 6.405], [3.973, 2.886, 10.351], [9.424, 10.084, 11.746], [0.266, 0.489, 11.964], [4.886, 3.367, 14.383], [9.032, 1.156, 9.41], [2.65, 5.409, 5.607], [6.499, 6.269, 8.577], [6.195, 1.422, 10.069], [4.184, 0.282, 6.029], [2.167, 3.931, 6.148], [0.821, 5.391, 9.561], [8.343, 9.506, 8.046], [10.048, 2.59, 7.481], [7.73, 6.721, 9.609], [5.988, 1.825, 12.631], [9.527, 10.202, 8.943], [8.736, 5.861, 10.627], [0.786, 3.398, 5.445], [3.919, 4.271, 11.17], [1.806, 10.33, 12.101], [9.665, 9.361, 10.303], [4.537, 8.435, 9.931], [0.236, 8.419, 13.792], [2.064, 4.099, 7.783], [3.383, 9.499, 9.591], [2.624, 1.101, 12.561], [1.741, 9.798, 5.809], [9.973, 4.758, 10.266], [8.673, 8.107, 7.251], [3.147, 9.31, 8.007], [1.62, 9.18, 13.308], [7.052, 6.65, 16.704], [6.642, 7.448, 15.325], [3.262, 2.797, 5.744], [2.335, 5.307, 8.854], [6.944, 7.659, 10.682], [5.815, 9.808, 11.742], [6.512, 0.754, 11.555], [7.406, 7.056, 14.016], [0.245, 10.005, 6.343], [3.964, 2.708, 26.664], [2.933, 2.464, 21.817], [5.0, 6.225, 23.066], [1.522, 2.707, 26.725], [9.184, 0.97, 22.677], [2.672, 4.456, 26.299], [9.172, 7.956, 24.71], [9.842, 2.558, 19.655], [0.083, 6.206, 25.2], [9.212, 9.711, 26.661], [6.276, 9.801, 19.337], [2.453, 6.48, 22.339], [7.814, 2.357, 19.4], [4.99, 7.913, 21.092], [0.459, 8.962, 17.823], [9.212, 2.711, 26.663], [6.77, 2.708, 26.718], [2.67, 0.956, 26.298], [6.451, 0.959, 24.9], [7.616, 7.92, 21.136], [7.918, 4.458, 26.292], [3.572, 4.471, 22.4], [1.522, 9.705, 26.723], [0.085, 2.708, 25.194], [9.174, 0.965, 24.707], [6.712, 2.841, 17.743], [3.994, 1.011, 22.59], [2.283, 7.2, 16.293], [3.561, 0.421, 19.183], [0.109, 7.966, 21.116], [2.671, 7.955, 26.3], [6.595, 6.359, 19.266], [0.808, 5.994, 21.039], [5.333, 6.209, 25.19], [6.447, 4.459, 24.901], [7.918, 7.957, 26.292], [10.153, 4.141, 20.866], [6.278, 2.912, 21.063], [3.924, 0.959, 24.713], [7.866, 6.213, 22.935], [6.771, 6.209, 26.716], [3.964, 9.711, 26.67], [9.127, 8.01, 22.538], [3.922, 7.962, 24.713], [3.689, 8.007, 22.627], [7.921, 0.959, 26.29], [1.2, 0.957, 24.909], [0.086, 9.706, 25.194], [10.341, 6.017, 22.869], [8.937, 4.338, 22.59], [7.833, 2.47, 22.372], [5.334, 2.708, 25.191], [5.55, 0.932, 21.3], [8.05, 4.521, 17.879], [10.268, 2.71, 23.14], [1.198, 4.459, 24.913], [1.524, 6.206, 26.731], [3.967, 6.209, 26.667], [10.374, 9.74, 23.079], [6.772, 9.709, 26.718], [4.983, 4.613, 21.045], [2.816, 9.812, 22.025], [9.169, 4.464, 24.708], [3.92, 4.462, 24.71], [9.212, 6.208, 26.672], [5.105, 2.841, 23.025], [1.199, 7.953, 24.912], [6.336, 9.504, 21.41], [5.333, 9.709, 25.195], [6.422, 6.245, 21.523], [5.136, 9.613, 23.105], [6.449, 7.959, 24.901], [7.389, 8.977, 15.749], [3.184, 4.712, 17.43], [1.7, 6.762, 19.07], [9.699, 0.842, 20.748], [0.091, 1.61, 15.024], [8.997, 0.367, 17.145], [5.786, 1.037, 17.16], [8.859, 5.586, 13.202], [8.156, 6.241, 18.339], [10.344, 4.15, 11.708], [1.326, 2.907, 13.166], [1.123, 10.035, 20.376], [7.403, 3.927, 13.482], [8.1, 0.479, 11.832], [4.426, 8.916, 17.45], [9.496, 8.879, 12.833], [4.686, 6.509, 17.638], [5.031, 7.218, 15.34], [8.966, 9.226, 16.672], [1.119, 1.677, 19.399], [3.126, 6.635, 13.712], [4.977, 10.369, 18.266], [10.008, 6.424, 17.003], [10.212, 8.856, 15.305], [5.498, 4.197, 16.769], [2.54, 4.436, 14.894], [3.821, 3.685, 15.946], [3.254, 2.162, 16.548], [1.0, 7.271, 17.506], [10.006, 4.207, 14.936], [8.451, 8.283, 18.109], [7.49, 4.563, 21.106], [9.43, 6.203, 19.556], [9.669, 2.792, 15.951], [2.298, 4.66, 20.751], [7.882, 9.864, 22.617], [2.952, 2.995, 19.259], [7.911, 2.482, 16.021], [10.276, 3.04, 17.633]]}, "structure_after_r2SCAN": {"cell_angstrom": [10.5, 10.5, 32.0], "elements": "O O O O O Si Si O O O O O O O Si O O Si O O O Si Si Si Si O O Si O O O Si O Si O O O O O O O Si O O O Si O Si O O Si Si O O Si O Si O O Si Si O O O Si O Si O O Si O Si O O O O Hf Hf O Hf Hf O O O O O O O O Hf O O Hf Hf O Hf O Hf Hf O O O Hf O Hf Hf O Hf O Hf O O O O Hf O Hf Hf O Hf O Hf O Hf O O O O O O O O O O O O O O O Hf Hf Hf O O O O O O O O O La W O La La O O O O La O W O La W O O O O W O W O O O O W O O La O O", "tags": "000100001100000111100001011101001111100100100110101111101101001110011110211212212211111222212122211111211222112122121222111211122212112221212112111111111111111111111111111111111111111", "positions_angstrom": [[8.595, 2.858, 5.269], [7.49, 2.323, 7.579], [4.572, 2.184, 7.864], [4.772, 7.425, 12.312], [8.938, 7.068, 8.52], [7.246, 3.088, 6.17], [4.482, 1.883, 6.274], [7.182, 4.684, 6.453], [5.466, 2.42, 19.02], [3.897, 0.473, 9.714], [0.291, 10.341, 7.934], [3.583, 8.041, 5.817], [9.866, 8.601, 6.227], [5.073, 6.066, 6.381], [10.054, 2.414, 5.871], [0.68, 6.821, 13.663], [5.452, 4.343, 11.849], [4.753, 1.766, 9.436], [2.902, 4.495, 12.289], [5.875, 2.416, 5.59], [7.478, 7.368, 6.419], [3.532, 6.531, 6.421], [8.811, 2.454, 8.501], [5.552, 8.277, 11.209], [6.568, 6.095, 6.956], [9.005, 3.776, 9.387], [2.24, 9.419, 10.728], [6.042, 3.366, 13.064], [2.935, 6.519, 7.942], [3.522, 5.253, 9.942], [10.207, 0.818, 5.533], [3.209, 9.513, 6.405], [3.997, 2.847, 10.349], [9.493, 10.048, 11.734], [0.337, 0.461, 11.935], [4.928, 3.332, 14.269], [9.04, 1.159, 9.408], [2.65, 5.409, 5.607], [6.499, 6.269, 8.577], [6.248, 1.408, 10.035], [4.184, 0.282, 6.029], [2.167, 3.931, 6.148], [0.825, 5.419, 9.543], [8.343, 9.506, 8.046], [10.048, 2.59, 7.481], [7.744, 6.71, 9.607], [6.091, 1.813, 12.589], [9.527, 10.202, 8.943], [8.757, 5.85, 10.621], [0.786, 3.398, 5.445], [3.992, 4.251, 11.131], [1.871, 10.289, 12.081], [9.705, 9.343, 10.281], [4.584, 8.41, 9.905], [0.331, 8.373, 13.76], [2.064, 4.099, 7.783], [3.426, 9.472, 9.581], [2.713, 1.051, 12.514], [1.741, 9.798, 5.809], [9.988, 4.755, 10.241], [8.673, 8.107, 7.251], [3.147, 9.31, 8.007], [1.704, 9.153, 13.293], [7.345, 6.435, 16.538], [6.858, 7.36, 15.264], [3.262, 2.797, 5.744], [2.335, 5.307, 8.854], [6.995, 7.678, 10.661], [5.849, 9.804, 11.707], [6.577, 0.73, 11.517], [7.592, 7.109, 13.903], [0.245, 10.005, 6.343], [4.122, 2.409, 26.489], [3.137, 2.16, 21.606], [5.176, 5.923, 22.886], [1.68, 2.408, 26.55], [9.329, 0.673, 22.507], [2.83, 4.157, 26.124], [9.33, 7.657, 24.535], [9.989, 2.244, 19.486], [0.241, 5.907, 25.025], [9.37, 9.412, 26.486], [6.506, 9.614, 19.174], [2.635, 6.2, 22.166], [7.946, 2.136, 19.228], [5.177, 7.617, 20.894], [0.665, 8.752, 17.733], [9.37, 2.412, 26.488], [6.928, 2.409, 26.543], [2.828, 0.657, 26.123], [6.609, 0.66, 24.725], [7.798, 7.622, 20.963], [8.076, 4.159, 26.117], [3.768, 4.186, 22.221], [1.68, 9.406, 26.548], [0.243, 2.409, 25.02], [9.332, 0.666, 24.532], [6.852, 2.594, 17.549], [4.18, 0.716, 22.416], [2.52, 7.057, 16.193], [3.737, 0.17, 19.058], [0.266, 7.664, 20.963], [2.829, 7.656, 26.126], [6.847, 6.045, 19.094], [0.973, 5.689, 20.88], [5.491, 5.91, 25.015], [6.605, 4.16, 24.726], [8.076, 7.658, 26.118], [10.322, 3.801, 20.701], [6.456, 2.613, 20.855], [4.082, 0.66, 24.538], [8.045, 5.924, 22.768], [6.929, 5.91, 26.541], [4.122, 9.412, 26.495], [9.29, 7.724, 22.364], [4.08, 7.663, 24.538], [3.875, 7.712, 22.446], [8.079, 0.66, 26.115], [1.358, 0.658, 24.734], [0.244, 9.407, 25.019], [10.52, 5.701, 22.694], [9.11, 4.02, 22.42], [7.992, 2.171, 22.199], [5.492, 2.409, 25.016], [5.748, 0.643, 21.158], [8.28, 4.247, 17.635], [10.433, 2.398, 22.966], [1.356, 4.16, 24.738], [1.682, 5.907, 26.556], [4.125, 5.91, 26.492], [10.547, 9.46, 22.89], [6.93, 9.41, 26.543], [5.16, 4.317, 20.844], [3.003, 9.51, 21.863], [9.327, 4.165, 24.533], [4.078, 4.163, 24.536], [9.37, 5.908, 26.497], [5.263, 2.556, 22.86], [1.357, 7.654, 24.737], [6.517, 9.209, 21.225], [5.491, 9.41, 25.02], [6.616, 5.946, 21.357], [5.317, 9.308, 22.926], [6.607, 7.66, 24.726], [7.542, 8.864, 15.812], [3.373, 4.562, 17.38], [1.926, 6.56, 18.959], [9.806, 0.535, 20.568], [0.304, 1.424, 14.963], [9.192, 0.195, 17.294], [5.932, 0.809, 16.937], [8.988, 5.521, 13.211], [8.41, 5.949, 18.168], [10.399, 4.116, 11.656], [1.427, 2.858, 13.089], [1.267, 9.74, 20.258], [7.453, 3.934, 13.48], [8.159, 0.427, 11.812], [4.633, 8.704, 17.362], [9.598, 8.846, 12.809], [4.934, 6.322, 17.555], [5.26, 7.065, 15.295], [9.145, 9.081, 16.712], [1.263, 1.369, 19.258], [3.239, 6.59, 13.706], [5.176, 10.184, 18.133], [10.256, 6.196, 16.874], [10.324, 8.767, 15.28], [5.658, 3.989, 16.659], [2.605, 4.335, 14.881], [3.917, 3.562, 15.869], [3.361, 2.015, 16.422], [1.225, 7.069, 17.399], [10.15, 3.995, 14.793], [8.698, 8.007, 18.074], [7.666, 4.265, 20.954], [9.671, 5.852, 19.4], [9.854, 2.599, 15.861], [2.462, 4.37, 20.603], [8.042, 9.562, 22.456], [3.084, 2.698, 19.11], [8.118, 2.178, 15.887], [10.523, 2.858, 17.518]]}, "run_times": ["melt and quench of 2 cells with the learned potential PET-MAD, 64 runs (183 atoms): 2,870 to 6,989 s each on 4 vCPUs (AMD EPYC, Intel Xeon).", "r²SCAN relaxation, 127 runs (183 atoms): 169 to 1,057 s each on 16 vCPUs (AMD EPYC, Intel Xeon).", "HSE06 single point, 3 runs (183 atoms): 567 to 1,254 s each on 16 vCPUs (AMD EPYC, Intel Xeon)."]}